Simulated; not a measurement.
{"formula": "Gd2Zn6Ge3", "space_group": "P-62m", "property": "surface energy and work function", "of": {"face": "(0 0 0 1)", "terminations": ["Gd2Zn3, with Zn3Ge3 at 2.01 Å beneath it as cut", "Zn3Ge3, with Gd2Zn3 at 2.01 Å beneath it as cut"]}, "method": {"name": "r²SCAN on a slab", "program": "dft", "known_error": "In our r²SCAN tests on four faces of Fe and Ni, work functions were 0.25 to 1.0 eV too low, and Fe's mean surface energy matched measurement; other magnets' are untested."}, "notes": ["The slab was started in the crystal's magnetic order, and no other was tried at the face.", "The surface stress is rough: in our test on one face of a metal, it went from 0.8 to 1.9 N/m with the mesh and the thickness.", "The moments are sizes, for each element's outermost atoms, however deep those lie. Each is within a sphere whose radius is about 0.4 of its atom's shortest bond, so a change in that bond at the face changes the value by that alone.", "The cut breaks 12.2 Gd–Ge (3.09 Å), 12.2 Gd–Zn (3.37 Å), 12.2 Zn–Zn (2.77 Å) and 6.1 Zn–Ge (2.49 Å) bonds per nm², for the two new faces together.", "The slab's two sides differ, so its energy and stress are their means, and any pair of numbers is in the order of the terminations.", "The slab is bare and stoichiometric. A learned potential (PET-OMat, with Tb for Gd) chose its cut and starting positions, from which r²SCAN relaxed it, with its middle held. A reconstruction may have been missed, and no other thickness was tried.", "The remaining notes are on the crystal's structure and ground state.", "r²SCAN can choose the wrong magnetic order in a metal."], "values": {"mean_surface_energy_J_per_m2": 1.29, "work_function_eV": [3.84, 5.06], "mean_tensile_surface_stress_averaged_over_directions_N_per_m": 1.8, "outer_atoms_move_out_from_slab_middle_A": [{"Gd": -0.13, "Zn": 0.1}, {"Zn": 0.07, "Ge": 0.16}], "moment_within_spheres_of_topmost_atoms_μB": [{"Gd": 7.25}, {"Gd": 7.08}], "their_moment_within_spheres_in_the_crystal_μB": [{"Gd": 7.11}, {"Gd": 7.11}]}, "structure": {"cell": {"a": 7.545, "c": 4.013}, "sites": [["Gd", "2c", "1/3", "2/3", 0], ["Zn", "3f", 0.1898, 0, 0], ["Zn", "3g", 0.7134, 0, 0.5], ["Ge", "3g", 0.3853, 0, 0.5]], "relaxed_in": "r²SCAN", "starting_structure": "a measured one from the Crystallography Open Database", "slab": {"atoms": 44, "thickness_A": 16.1, "surface_cell": {"a": 7.54, "b": 7.54, "gamma": 120.0}}}, "ground_state": {"method": "r²SCAN", "program": "dft", "energy_above_hull_meV_per_atom": 0, "magnetic_order": "antiferromagnetic"}, "run_times": {"this_property": ["The learned potential PET-OMat, first guess at the structure, which DFT may not use (22 atoms): 11 s on 4 vCPUs (Intel Xeon).", "The learned potential PET-OMat, screening and relaxations of candidate slabs, 3 runs (at most 96 atoms): from 47 s (1 face) to 2.2 min (6 faces) on 16 vCPUs (AMD EPYC), summing to 5.0 min.", "r²SCAN relaxation in a fixed cell, 4 runs (spin-polarised, cell with vacuum): from 2.6 min (44 atoms, 25 k-points, 6 steps) to 27 min (88 atoms, 12 k-points, 8 steps) on 16 vCPUs, summing to 40 min.", "r²SCAN single point, 5 runs (spin-polarised): from 82 s (22 atoms, 576 k-points) to 20 min (88 atoms, 25 k-points, cell with vacuum) on 16 vCPUs (Intel Xeon), summing to 37 min.", "r²SCAN single point, 2 runs (spin-polarised): 13 s (22 atoms, 600 k-points) and 17 s (88 atoms, 25 k-points, cell with vacuum) on one H100 GPU.", "Together these used 22 vCPU-hours and 30 s of an H100.", "These runs were for 4 cuts of its faces together."]}}